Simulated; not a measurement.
{"series": "Permittivity and gap: perovskite CaTiO₃ with 1 M for Ca and 1 K for Ca in 8 formula units, in the lowest arrangement found, stress-free", "what_changes": "M", "about": "These values are gathered from the members' own records, and the series may have further members that aren't given here. A pair of members is compared in the methods that have both. The methods disagree on it if two put it in opposite orders, each by more than any stated margin, and it's otherwise too close to tell if one is within that margin. Signs are counted likewise. A percentage is null where the mean size is within the margin. Agreement between methods doesn't show that they're right.", "quantities": [{"quantity": "1000 over the mean static permittivity", "methods_and_checks": ["DFT in VASP at 0 K, in small ordered cells, from structures that the learned potential PET-MAD proposed. Each functional has its own relaxations. A ferroelectric cell's permittivity is that of one frozen domain. So a dopant or strain that makes it more polar can lower it here, and yet raise it at room temperature, by bringing the Curie point nearer. No such permittivity has a check against measurements. Of the checks against measurements that bear on such cells, r²SCAN+rVV10 passed 2 and missed 3, as the members' records say. It missed the check of changes with doping and alloying. A doped cell is one arrangement in one shape of cell, either of which can decide the sign of a change. Undoped CaTiO₃'s permittivity in r²SCAN+rVV10 is about 290 to 590 along its axes, against a measured 170 at room temperature (quoted by Železný and others)."], "members": [{"member": "Bi", "note": "By formal charges, its ions' shifts give a polarisation in µC/cm² of 36.5 in r²SCAN+rVV10, 37.7 in PBEsol and 34.5 in the LDA. Its own record lists a doubt.", "r²SCAN+rVV10": 4.8, "PBEsol": 8.5, "LDA": 9.7}, {"member": "La", "note": "By formal charges, its ions' shifts give a polarisation in µC/cm² of 24.5 in r²SCAN+rVV10, 27.3 in PBEsol and 25.3 in the LDA. Its own record lists a doubt.", "r²SCAN+rVV10": 6.9, "PBEsol": 9.0, "LDA": 8.8}], "agreement": {"margin": 0.3, "all methods": {"on_each_member's_sign": {"agree": 2, "disagree": 0}, "on_each_pair's_order": {"agree": 0, "disagree": 1}}, "PBEsol against r²SCAN+rVV10": {"on_each_member's_sign": {"agree": 2, "disagree": 0}, "on_each_pair's_order": {"agree": 1, "disagree": 0}, "mean_difference": 2.9, "mean_absolute_difference_as_percent_of_the_mean_size": 49.6, "mean_absolute_difference_in_changes_between_members_as_percent_of_their_mean_size": 76.2}, "LDA against r²SCAN+rVV10": {"on_each_member's_sign": {"agree": 2, "disagree": 0}, "on_each_pair's_order": {"agree": 0, "disagree": 1}, "mean_difference": 3.4, "mean_absolute_difference_as_percent_of_the_mean_size": 58.1, "mean_absolute_difference_in_changes_between_members_as_percent_of_their_mean_size": 142.9}}}, {"quantity": "the permittivity between fields of ±1 MV/cm along the most polarisable axis", "methods_and_checks": ["DFT in VASP at 0 K, in small ordered cells, from structures that the learned potential PET-MAD proposed. Each functional has its own relaxations. Of the checks against measurements that bear on such cells, r²SCAN+rVV10 passed none and missed 1, as the members' records say. A doped cell is one arrangement in one shape of cell, either of which can decide the sign of a change."], "members": [{"member": "Bi", "note": "The field switches it in PBEsol and the LDA. Its own record lists a doubt.", "r²SCAN+rVV10": 209.0, "PBEsol": 268.0, "LDA": 290.0}, {"member": "La", "note": "The field switches it in every functional. Its own record lists a doubt.", "r²SCAN+rVV10": 329.0, "PBEsol": 338.0, "LDA": 318.0}], "agreement": {"margin": 9.5, "all methods": {"on_each_member's_sign": {"agree": 2, "disagree": 0}, "on_each_pair's_order": {"agree": 1, "disagree": 0}}, "PBEsol against r²SCAN+rVV10": {"on_each_member's_sign": {"agree": 2, "disagree": 0}, "on_each_pair's_order": {"agree": 1, "disagree": 0}, "mean_difference": 34.0, "mean_absolute_difference_as_percent_of_the_mean_size": 12.6, "mean_absolute_difference_in_changes_between_members_as_percent_of_their_mean_size": 41.7}, "LDA against r²SCAN+rVV10": {"on_each_member's_sign": {"agree": 2, "disagree": 0}, "on_each_pair's_order": {"agree": 1, "disagree": 0}, "mean_difference": 35.0, "mean_absolute_difference_as_percent_of_the_mean_size": 17.1, "mean_absolute_difference_in_changes_between_members_as_percent_of_their_mean_size": 76.7}}}, {"quantity": "the gap, in eV", "methods_and_checks": ["DFT in VASP at 0 K, in small ordered cells, from structures that the learned potential PET-MAD proposed. Each functional has its own relaxations, but for the hybrids and any G₀W₀, which are on the r²SCAN+rVV10 structures. Of the checks against measurements that bear on such cells, HSE06 passed 1 and missed none, as the members' records say. A doped cell is one arrangement in one shape of cell, either of which can decide the sign of a change."], "members": [{"member": "Bi", "note": "Its own record lists a doubt.", "r²SCAN+rVV10": 2.56, "PBEsol": 2.25, "LDA": 2.27, "HSE06": 3.72, "dielectric-dependent hybrid": 3.71}, {"member": "La", "note": "Its own record lists a doubt.", "r²SCAN+rVV10": 3.0, "PBEsol": 2.67, "LDA": 2.62, "HSE06": 4.17, "dielectric-dependent hybrid": 4.14}], "agreement": {"margin": 0.02, "all methods": {"on_each_member's_sign": {"agree": 2, "disagree": 0}, "on_each_pair's_order": {"agree": 1, "disagree": 0}}, "PBEsol against r²SCAN+rVV10": {"on_each_member's_sign": {"agree": 2, "disagree": 0}, "on_each_pair's_order": {"agree": 1, "disagree": 0}, "mean_difference": -0.32, "mean_absolute_difference_as_percent_of_the_mean_size": 11.5, "mean_absolute_difference_in_changes_between_members_as_percent_of_their_mean_size": 4.5}, "LDA against r²SCAN+rVV10": {"on_each_member's_sign": {"agree": 2, "disagree": 0}, "on_each_pair's_order": {"agree": 1, "disagree": 0}, "mean_difference": -0.335, "mean_absolute_difference_as_percent_of_the_mean_size": 12.1, "mean_absolute_difference_in_changes_between_members_as_percent_of_their_mean_size": 20.5}, "HSE06 against r²SCAN+rVV10": {"on_each_member's_sign": {"agree": 2, "disagree": 0}, "on_each_pair's_order": {"agree": 1, "disagree": 0}, "mean_difference": 1.17, "mean_absolute_difference_as_percent_of_the_mean_size": 41.9, "mean_absolute_difference_in_changes_between_members_as_percent_of_their_mean_size": 2.3}, "dielectric-dependent hybrid against r²SCAN+rVV10": {"on_each_member's_sign": {"agree": 2, "disagree": 0}, "on_each_pair's_order": {"agree": 1, "disagree": 0}, "mean_difference": 1.14, "mean_absolute_difference_as_percent_of_the_mean_size": 41.2, "mean_absolute_difference_in_changes_between_members_as_percent_of_their_mean_size": 2.3}}}]}